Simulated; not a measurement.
{"formula": "W", "space_group": "Pm-3n", "property": "plasma frequency and Fermi velocity", "method": {"name": "r²SCAN", "program": "The DFT code and BoltzTraP2 26.3.1", "known_error": "In our tests on 28 metals, its plasma frequencies missed the measured ones by 13% in the median and were mostly too high, most of all in the magnets Fe and FeSn, at 1.7 and 2.6 times the measured."}, "notes": ["BoltzTraP2 interpolated the bands from 1012 irreducible k-points. The sums over the Fermi surface are at 300 K, without spin–orbit coupling. The plasma frequency is Drude's, unscreened. All electrons are taken to have one mean free path λ, which isn't calculated. Correlations that make electrons heavier are left out.", "The remaining notes are on the crystal's structure and ground state.", "A real form can lie above another if it is made at high pressure or temperature. DFT can also misrank two forms, as r²SCAN puts rutile above anatase, and hcp Co above bcc."], "structure": {"cell": {"a": 5.054}, "sites": [["W", "2a", 0, 0, 0], ["W", "6c", 0.25, 0, 0.5]], "relaxed_in": "r²SCAN", "starting_structure": "a calculated one from the Open Quantum Materials Database"}, "values": {"plasma_frequency_eV": 4.34, "rms_fermi_velocity_1e5_m_per_s": 6.47, "resistivity_times_mean_free_path_1e-16_ohm_m2": 17.3}, "measured": ["Measured on W (Im-3m): plasma energy 6.41 eV (Drude fit by eye to infrared optical constants).", "Measured on W (Im-3m): plasma energy 6.2 eV (295 K, Drude fit).", "Measured on W (Im-3m): product of resistivity and mean free path 10.1 10⁻¹⁶ Ω m² (film, by Fuchs' model, Fuchs-Sondheimer fit of resistivity against thickness)."], "ground_state": {"method": "r²SCAN", "program": "dft", "energy_above_hull_meV_per_atom": 111, "magnetic_order": "none"}, "notes_on_the_results": {"notes": ["The remaining notes are on the crystal's structure and ground state.", "The crystal lies 111 meV per atom above another structure of this formula, a measured one (COD 9006486) in space group Im-3m."]}, "run_times": {"this_property": ["r²SCAN single point with band energies, 5 runs (8 atoms, 500 k-points): from 12 s to 22 s (both of those: bands at 168 k-points) on 4 vCPUs, summing to 88 s.", "r²SCAN single point with band energies, 7 runs (8 atoms, 500 k-points): from 7 s (bands at 385 k-points) to 38 s (bands at 1,012 k-points) on 16 vCPUs, summing to 1.9 min.", "BoltzTraP2, band interpolation and Boltzmann transport, 5 runs (8 atoms, 4 bands): from 4 s (35 irreducible k-points) to 20 s (1,012 irreducible k-points) on 4 vCPUs (AMD EPYC), summing to 41 s.", "Together these used 38 vCPU-minutes."]}}